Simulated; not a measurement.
{"formula": "MgHfZnIn", "space_group": "Pmmm", "property": "electric field gradients and quadrupole couplings", "method": {"name": "r²SCAN", "program": "dft", "known_error": "In our tests on 74 crystals, 83 quadrupole couplings of various elements lay typically 10% from the measured ones, and within 25% four times in five, though small ones can be far off."}, "notes": ["The gradients are for atoms at rest. Vzz is the tensor's principal value of largest size. A coupling is the size of eQVzz/h, for the isotope's tabulated quadrupole moment Q (Stone, IAEA, INDC(NDS)-0833, 2021).", "Spin–orbit coupling is left out, which can move the gradients at and beside Hf and In. In our tests it moved some heavy elements' by next to nothing, and Bi's in Bi₂Se₃ by over half."], "caution": "Some of these results are doubtful; see the notes after them.", "structure": {"cell": {"a": 4.134, "b": 4.313, "c": 4.303}, "sites": [["Mg", "1a", 0, 0, 0], ["Hf", "1g", 0, 0.5, 0.5], ["Zn", "1f", 0.5, 0.5, 0], ["In", "1d", 0.5, 0, 0.5]], "relaxed_in": "r²SCAN", "starting_structure": "a calculated one from the Alexandria database"}, "values": {"sites": {"Mg": {"Vzz_1e21_V_per_m2": 1.49, "asymmetry": 0.12, "isotope": "25Mg", "quadrupole_coupling_size_MHz": 7.19, "highest_NQR_line_MHz": 2.15}, "Hf": {"Vzz_1e21_V_per_m2": -4.02, "asymmetry": 0.89, "isotope": "177Hf", "quadrupole_coupling_size_MHz": 328, "highest_NQR_line_MHz": 64.3}, "Zn": {"Vzz_1e21_V_per_m2": 5.27, "asymmetry": 0.64, "isotope": "67Zn", "quadrupole_coupling_size_MHz": 15.5, "highest_NQR_line_MHz": 4.36}, "In": {"Vzz_1e21_V_per_m2": 14.9, "asymmetry": 0.45, "Vzz_axis": "along c", "isotope": "115In", "quadrupole_coupling_size_MHz": 278, "highest_NQR_line_MHz": 45.6}}}, "ground_state": {"method": "r²SCAN", "program": "dft", "energy_above_hull_meV_per_atom": 30, "magnetic_order": "none"}, "notes_on_the_results": {"notes": ["By Löwdin's projections, In's p orbital along the axis of Vzz holds 0.94 electrons, and the two across it 1.05 each on average. These counts move charge from anions to cations, so they compare only between sites with like neighbours, and to about 0.03 electron. In our tests an imbalance of under 0.2 electron followed the gradient poorly.", "At Mg, Hf and Zn, a coarser mesh of k-points may change the gradient by up to a quarter, or by 0.04 × 10²¹ V/m² where it is small.", "Where the asymmetry is near 1, Vzz's sign and axis say little."]}, "run_times": {"this_property": ["r²SCAN single point with electric field gradients, 2 runs (4 atoms): 16 s (5,096 k-points) and 31 s (12,996 k-points) on 16 vCPUs (AMD EPYC).", "r²SCAN single point (4 atoms, 2,662 k-points): 39 s on 4 vCPUs (AMD EPYC).", "Together these used 15 vCPU-minutes."]}}